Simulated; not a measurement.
{"material": "amorphous Er₀.₆Ga₀.₄O₁.₅ on GaN", "family": "amorphous insulators on GaN and silicon carbide", "design": {"channel": "GaN", "host": "Er", "guest": "Ga", "share": 0.4, "nitrogen": 0}, "what": "one cell of amorphous Er₀.₆Ga₀.₄O₁.₅", "formula": "Er25Ga17O63", "method": "Quenched from the melt with the learned potential PET-MAD, which also gave the vibrations, and relaxed with its cell in r²SCAN (our DFT code). The gap with vibrations is from one snapshot, so its difference from the gap at rest is noisy. A gap is at Γ. It passes over one filled level for every 20 anions, and up to as many empty ones that are spread over fewer than ten atoms. The optical permittivity is from r²SCAN in VASP.", "check_against_measurements": {"summary": "Barriers for holes were compared with 18 photoemission values from three groups, mostly of simple oxides on GaN. A change of insulator within one group's values was 0.63 eV off, against 1.03 eV for predicting no change, but among the metal oxides alone it was hardly better than predicting no change. Barriers for electrons failed the same check (1.6 eV off, no better than no change), and oxynitrides, the interface's own dipole and the other properties are unchecked.", "properties": {"barrier for holes": {"bar": "missed, with an error in a change of 0.63 eV, where 0.5 was allowed and predicting no change gives 1.03", "least_change_taken_as_resolved": "0.65 eV"}}, "failed": {"barrier for electrons": "an error in a change of 1.63 eV, against a bar of 0.50 and 1.60 for predicting no change"}}, "known_limit": "Against 12 measured cases on GaN and SiC, ten of this method's conduction edges were within about 0.8 eV, as often high as low. MgO's was about 3 eV too low, and that of an oxide of Al and Ti 1.5 eV too high. So a change in the barrier for electrons between insulators was no better than predicting none. Where our DFT code holds a lanthanide's 4f shell in the core, it uses pslibrary's PAW files with an added f projector. That projector was set by agreement with VASP, so a repeat in VASP isn't wholly independent.", "caveats": ["The learned potential treated Er as Y. DFT has Er with its 4f shell in the core, so the edges leave out any 4f levels.", "By our own rule, a cell is partly crystallised if its cations' strongest Bragg peak is over half a perfect crystal's. Glassy ones have 0.15 to 0.4 of it, and some lie between.", "The hybrid's gaps of these glasses can miss those of real films by about 2 eV either way. Silica's is 9.9 eV against a measured 8.9 (Afanas'ev and Stesmans, 2000), and MgO's barriers on GaN are 2.3 eV for holes and 0.1 for electrons, against a measured 1.2 and 2.8 (Supardan and colleagues, 2019)."], "quench_ps": 14.1, "partly_crystallised": false, "density_g_cm3": 7.362, "optical_permittivity_zz": 3.559, "gap_ev": {"r2scan": 3.669, "hse06": 4.719, "dielectric_dependent_pbe0": 5.746, "dielectric_dependent_pbe0_with_vibrations": 5.612}, "cations": {"Er": {"anions_around": 6.36, "median_bond_angstrom": 2.268}, "Ga": {"anions_around": 4.176, "median_bond_angstrom": 1.862}}, "largest_force_left_ev_angstrom": 0.042, "structure_from_learned_potential": {"lattice_angstrom": [[11.452, 0.0, 0.0], [0.0, 11.452, 0.0], [0.0, 0.0, 11.452]], "sites_fractional": [["O", 0.2991, 0.2255, 0.7299], ["O", 0.2735, 0.7248, 0.4444], ["O", 0.3724, 0.0073, 0.0372], ["O", 0.7839, 0.3711, 0.1949], ["O", 0.7078, 0.8585, 0.9654], ["O", 0.1637, 0.9558, 0.5964], ["Ga", 0.5992, 0.2112, 0.8605], ["Ga", 0.3077, 0.6499, 0.0977], ["Er", 0.7671, 0.0388, 0.0281], ["O", 0.0372, 0.3155, 0.1821], ["Er", 0.422, 0.3285, 0.6276], ["O", 0.8658, 0.2846, 0.4121], ["O", 0.448, 0.2131, 0.9209], ["Ga", 0.4152, 0.8033, 0.4459], ["Ga", 0.0554, 0.697, 0.1819], ["O", 0.2002, 0.7648, 0.1487], ["Er", 0.3071, 0.0773, 0.8678], ["Ga", 0.423, 0.4047, 0.2324], ["O", 0.1627, 0.2057, 0.4518], ["O", 0.5281, 0.7453, 0.7776], ["Er", 0.2298, 0.5371, 0.3817], ["Er", 0.4862, 0.1617, 0.1051], ["Er", 0.0181, 0.3176, 0.5314], ["O", 0.9125, 0.9672, 0.7573], ["O", 0.0522, 0.628, 0.7554], ["O", 0.3671, 0.5064, 0.5389], ["Er", 0.0627, 0.4774, 0.0671], ["O", 0.1519, 0.9422, 0.361], ["O", 0.4102, 0.1833, 0.5024], ["O", 0.1012, 0.5545, 0.2414], ["Er", 0.8346, 0.7279, 0.9436], ["O", 0.6576, 0.3728, 0.8367], ["O", 0.6554, 0.1032, 0.4158], ["O", 0.1466, 0.4272, 0.7969], ["Ga", 0.9425, 0.1281, 0.7813], ["O", 0.9783, 0.6484, 0.0507], ["Er", 0.2407, 0.5666, 0.6874], ["O", 0.4332, 0.9624, 0.7967], ["O", 0.1028, 0.4921, 0.5284], ["Er", 0.663, 0.3095, 0.3428], ["O", 0.3048, 0.3673, 0.3433], ["O", 0.9628, 0.7676, 0.2894], ["O", 0.5086, 0.2624, 0.2598], ["Ga", 0.1166, 0.0582, 0.4847], ["Er", 0.075, 0.841, 0.7327], ["Er", 0.5462, 0.5449, 0.4806], ["Er", 0.1854, 0.2114, 0.1378], ["O", 0.1896, 0.2348, 0.9464], ["O", 0.2615, 0.7531, 0.7227], ["O", 0.4427, 0.7336, 0.0519], ["Ga", 0.4008, 0.8292, 0.7134], ["O", 0.666, 0.2178, 0.0203], ["Er", 0.937, 0.6173, 0.5915], ["Ga", 0.1618, 0.8323, 0.4816], ["O", 0.7994, 0.9184, 0.3513], ["O", 0.6865, 0.7402, 0.2399], ["O", 0.8522, 0.1177, 0.2339], ["O", 0.1155, 0.0318, 0.13], ["O", 0.6038, 0.3642, 0.5139], ["O", 0.4313, 0.8852, 0.3107], ["O", 0.7038, 0.5933, 0.9875], ["O", 0.7919, 0.6718, 0.4792], ["Er", 0.6163, 0.9172, 0.2871], ["Er", 0.3496, 0.3903, 0.9422], ["O", 0.9237, 0.9106, 0.0631], ["O", 0.6779, 0.9398, 0.6219], ["O", 0.235, 0.5392, 0.0076], ["O", 0.9074, 0.4298, 0.6638], ["Ga", 0.81, 0.7509, 0.3434], ["O", 0.9235, 0.4332, 0.9319], ["Er", 0.5243, 0.8839, 0.9533], ["Ga", 0.3164, 0.2121, 0.3815], ["O", 0.5085, 0.4738, 0.0167], ["Ga", 0.1613, 0.2706, 0.7905], ["O", 0.0495, 0.209, 0.6963], ["O", 0.4164, 0.904, 0.5699], ["O", 0.1377, 0.9671, 0.8725], ["Ga", 0.7574, 0.0169, 0.7316], ["Ga", 0.036, 0.0015, 0.9897], ["O", 0.5995, 0.0005, 0.1244], ["O", 0.9618, 0.0602, 0.4468], ["Er", 0.9778, 0.9581, 0.2569], ["O", 0.6655, 0.0567, 0.8584], ["Er", 0.5716, 0.6131, 0.1436], ["O", 0.8093, 0.1732, 0.6979], ["O", 0.3724, 0.5699, 0.2261], ["O", 0.5647, 0.2132, 0.6957], ["O", 0.3113, 0.1185, 0.2526], ["O", 0.3973, 0.4765, 0.7745], ["Er", 0.6787, 0.7476, 0.6367], ["Er", 0.7446, 0.3977, 0.0091], ["Ga", 0.8999, 0.2752, 0.2476], ["Er", 0.7226, 0.3516, 0.6619], ["O", 0.6399, 0.549, 0.6571], ["Er", 0.5323, 0.0621, 0.5775], ["Ga", 0.8123, 0.0814, 0.402], ["O", 0.341, 0.3194, 0.1167], ["O", 0.8335, 0.7124, 0.7446], ["O", 0.5545, 0.7335, 0.4745], ["Ga", 0.9917, 0.482, 0.7979], ["Er", 0.2856, 0.9347, 0.1951], ["O", 0.0411, 0.7637, 0.5527], ["Er", 0.5634, 0.5571, 0.8378], ["O", 0.9376, 0.1258, 0.942], ["O", 0.5687, 0.4824, 0.2953]]}, "structure_after_r2scan": {"lattice_angstrom": [[11.445, 0.051, 0.278], [0.051, 11.295, 0.102], [0.278, 0.102, 11.13]], "sites_fractional": [["O", 0.3011, 0.2414, 0.7504], ["O", 0.2677, 0.7192, 0.4484], ["O", 0.3852, 0.9932, 0.0319], ["O", 0.7841, 0.3701, 0.1952], ["O", 0.7202, 0.8481, 0.9584], ["O", 0.1644, 0.9656, 0.5952], ["Ga", 0.6046, 0.2087, 0.8591], ["Ga", 0.3132, 0.648, 0.0854], ["Er", 0.7691, 0.0288, 0.0195], ["O", 0.0358, 0.3275, 0.1833], ["Er", 0.4261, 0.3332, 0.6354], ["O", 0.8611, 0.3181, 0.4293], ["O", 0.4515, 0.2063, 0.9237], ["Ga", 0.4107, 0.7937, 0.4362], ["Ga", 0.0624, 0.7011, 0.1753], ["O", 0.2069, 0.7686, 0.1319], ["Er", 0.3093, 0.0793, 0.8773], ["Ga", 0.4347, 0.4101, 0.204], ["O", 0.1249, 0.2099, 0.4123], ["O", 0.5282, 0.7496, 0.7707], ["Er", 0.2354, 0.5334, 0.377], ["Er", 0.487, 0.1481, 0.1048], ["Er", 0.0168, 0.3299, 0.5309], ["O", 0.9137, 0.9644, 0.7624], ["O", 0.0434, 0.6373, 0.7631], ["O", 0.3642, 0.5034, 0.5387], ["Er", 0.0616, 0.4784, 0.0618], ["O", 0.1469, 0.9444, 0.3567], ["O", 0.4049, 0.1818, 0.5199], ["O", 0.1091, 0.5564, 0.2378], ["Er", 0.8326, 0.7035, 0.9324], ["O", 0.6554, 0.3755, 0.8345], ["O", 0.6443, 0.1027, 0.4254], ["O", 0.135, 0.4285, 0.8036], ["Ga", 0.9407, 0.1293, 0.7726], ["O", 0.9797, 0.654, 0.0485], ["Er", 0.2355, 0.5671, 0.6911], ["O", 0.4354, 0.9714, 0.7806], ["O", 0.1058, 0.5008, 0.5318], ["Er", 0.6678, 0.3039, 0.3428], ["O", 0.3089, 0.3594, 0.3359], ["O", 0.9695, 0.7737, 0.2884], ["O", 0.5135, 0.2554, 0.2623], ["Ga", 0.1028, 0.0654, 0.4822], ["Er", 0.0817, 0.8507, 0.7406], ["Er", 0.5409, 0.5418, 0.4733], ["Er", 0.1902, 0.2252, 0.2074], ["O", 0.1845, 0.2339, 0.9608], ["O", 0.2597, 0.7541, 0.7271], ["O", 0.4545, 0.7153, 0.0217], ["Ga", 0.3982, 0.8307, 0.7089], ["O", 0.6682, 0.2082, 0.0187], ["Er", 0.9396, 0.6247, 0.5901], ["Ga", 0.1602, 0.8372, 0.4824], ["O", 0.7914, 0.9132, 0.3473], ["O", 0.6926, 0.7368, 0.2308], ["O", 0.8526, 0.1298, 0.2631], ["O", 0.1241, 0.0545, 0.1431], ["O", 0.5986, 0.3635, 0.5106], ["O", 0.4294, 0.8573, 0.2858], ["O", 0.6923, 0.5866, 0.9843], ["O", 0.7966, 0.6668, 0.4754], ["Er", 0.6118, 0.9049, 0.2894], ["Er", 0.3379, 0.37, 0.94], ["O", 0.9313, 0.9418, 0.0763], ["O", 0.6833, 0.9364, 0.6127], ["O", 0.2406, 0.5305, 0.0064], ["O", 0.9024, 0.435, 0.6669], ["Ga", 0.8145, 0.7466, 0.3334], ["O", 0.9101, 0.448, 0.9419], ["Er", 0.536, 0.882, 0.9382], ["Ga", 0.3841, 0.2153, 0.3671], ["O", 0.5107, 0.452, 0.0435], ["Ga", 0.15, 0.2677, 0.8032], ["O", 0.0558, 0.2117, 0.6887], ["O", 0.4175, 0.901, 0.5565], ["O", 0.1395, 0.984, 0.875], ["Ga", 0.7622, 0.0098, 0.724], ["Ga", 0.0446, 0.0403, 0.0004], ["O", 0.6055, 0.9911, 0.1242], ["O", 0.9441, 0.0411, 0.4737], ["Er", 0.9753, 0.9677, 0.262], ["O", 0.6598, 0.0448, 0.8543], ["Er", 0.5729, 0.6185, 0.1437], ["O", 0.8076, 0.1728, 0.6929], ["O", 0.3757, 0.5761, 0.2231], ["O", 0.5686, 0.2163, 0.6948], ["O", 0.3376, 0.1032, 0.2627], ["O", 0.3936, 0.4804, 0.7816], ["Er", 0.6754, 0.7403, 0.6242], ["Er", 0.7346, 0.3924, 0.0127], ["Ga", 0.9031, 0.2869, 0.2639], ["Er", 0.7218, 0.3561, 0.6521], ["O", 0.6243, 0.5463, 0.652], ["Er", 0.527, 0.0572, 0.5949], ["Ga", 0.7989, 0.0628, 0.4209], ["O", 0.3419, 0.302, 0.119], ["O", 0.8153, 0.6924, 0.7372], ["O", 0.5565, 0.7313, 0.4602], ["Ga", 0.9815, 0.4865, 0.7993], ["Er", 0.283, 0.9346, 0.1925], ["O", 0.0371, 0.777, 0.5646], ["Er", 0.5547, 0.5581, 0.8404], ["O", 0.9332, 0.1447, 0.936], ["O", 0.5709, 0.4785, 0.2895]]}, "run_times": ["r²SCAN and HSE06 on the channel's crystal in our DFT code (4 atoms): 11 s on 16 vCPUs (Intel Xeon).", "melt, quench and vibrations of the glass with PET-MAD, 6 runs (105 atoms): 1,356 to 2,950 s each on 4 vCPUs (AMD EPYC, Intel Xeon).", "r²SCAN relaxation of the glass in our DFT code, 6 runs (105 atoms): 217 to 968 s each on 16 vCPUs (AMD EPYC).", "levels of the glass in our DFT code, once with HSE06 and twice with dielectric-dependent PBE0, 6 runs (105 atoms): 283 to 918 s each on 16 vCPUs (AMD EPYC, Intel Xeon).", "melt and quench of the insulator on the channel with PET-MAD, 10 runs (292 atoms): 757 to 2,540 s each on 16 vCPUs (AMD EPYC, Intel Xeon).", "r²SCAN relaxation of the stack in our DFT code, 10 runs (382 atoms): 482 to 837 s each on 16 vCPUs (AMD EPYC, Intel Xeon)."]}